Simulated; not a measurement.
{"formula": "Ba5P2OSe", "space_group": "Cmc2_1", "property": "spin–orbit splittings at the band edges", "method": {"name": "r²SCAN with spin–orbit coupling", "program": "dft", "known_error": "In our tests on 11 semiconductors with no atom heavier than tellurium, r²SCAN's split-off energies were typically 5% under the measured ones (in Carrier and Wei, arXiv:cond-mat/0403409), while its gaps are usually too narrow, and its spin splittings have had only one test against measurement (Sakano et al., arXiv:1205.3005)."}, "notes": ["The bands, and so the gap, were made self-consistent with spin–orbit coupling, with no atom moved.", "Coordinates of k are in the reciprocal axes of the conventional cell."], "caution": "The crystal's structure or ground state is in some doubt; see the notes after the results.", "values": {"r²SCAN_gap_without_the_coupling_eV": 0.91, "r²SCAN_gap_with_the_coupling_eV": 0.89, "valence_top_at": "near k = (0.01, 1, 0)", "conduction_bottom_at": "zone-boundary point k = (0, 1, 0)", "valence_spin_splitting_meV": 21, "valence_spin_splitting_coefficient_α_eV_Å": 0.56, "conduction_spin_splitting_meV": 0, "conduction_spin_splitting_coefficient_α_eV_Å": "under 0.05"}, "structure": {"cell": {"a": 4.667, "b": 18.431, "c": 13.383}, "sites": [["Ba", "4a", 0, 0.029, 0], ["Ba", "4a", 0, 0.1541, 0.2611], ["Ba", "4a", 0, 0.1522, 0.6201], ["Ba", "4a", 0, 0.2224, 0.9509], ["Ba", "4a", 0, 0.5003, 0.2384], ["P", "4a", 0, 0.3453, 0.5958], ["P", "4a", 0, 0.3982, 0.9458], ["O", "4a", 0, 0.0147, 0.6715], ["Se", "4a", 0, 0.328, 0.2917]], "relaxed_in": "r²SCAN+rVV10", "starting_structure": "a calculated one from the Alexandria database"}, "ground_state": {"method": "r²SCAN+rVV10", "program": "dft", "energy_above_hull_meV_per_atom": 43, "magnetic_order": "none"}, "notes_on_the_results": {"notes": ["Without the coupling, neither edge is a threefold level that lies clear of the other bands, so no split-off energy is given.", "Spins at the valence edge: the band's two branches lie 21 meV apart. The edge lies 0.019 Å⁻¹ from the zone-boundary point k = (0, 1, 0), where time reversal makes them meet, and 5.5 meV higher than the band there. Near that point they part by 2αk, with a linear coefficient α of 0.56 eV Å along [1 0 0] and next to nothing across it. The spins keep mostly to one axis, along [0 1 0]. Their component along it makes up 100% of their squared length, with each direction of k weighted by its splitting squared. Rashba's pattern makes up 51% of the spins' squared length, with the same weights.", "Spins at the conduction edge: the band's two branches lie within 1 meV of each other. Near the zone-boundary point k = (0, 1, 0) they have no splitting that is linear in k, or one with a coefficient under 0.05 eV Å. The fit gives about 0.038, which is too small to be resolved here.", "The remaining notes are on the crystal's structure and ground state.", "The crystal's relaxation moved far from the starting structure.", "At its size, the gap in r²SCAN+rVV10 is typically 20 to 40% too narrow, by our tests, and can be under half the real one."]}, "run_times": {"this_property": ["r²SCAN single point, 2 runs (18 atoms): 42 s (20 k-points) and 1.7 min (80 k-points) on 4 vCPUs (AMD EPYC).", "r²SCAN single point with band energies, 2 runs (18 atoms, 80 k-points): 22 s (bands at 18 k-points) and 34 s (bands at 66 k-points) on 16 vCPUs (AMD EPYC).", "r²SCAN+SOC single point with band energies (18 atoms, 24 k-points, with a search for the band edges over many further k-points): 1.8 min on 16 vCPUs (AMD EPYC).", "Together these used 53 vCPU-minutes."]}}